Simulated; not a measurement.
{"formula": "MgCu4Sb2", "space_group": "P4_2/mnm", "property": "relaxed structure and formation energy", "method": {"name": "r²SCAN", "program": "dft", "known_error": "On compounds other than oxides and halides in our tests, it missed measured formation enthalpies by 0.06 eV per atom and volumes by 1.6% on average. Its competing phases and elements may have used any of our builds. Put on one zero, their energies agreed within 0.13 meV per atom in nine of ten, but about one magnetic run in fifty ended in another state."}, "notes": ["The values with spin–orbit coupling rest on a further run, with no atom moved. All the others leave it out.", "The hull is built from a list of measured and predicted phases of these elements, in the same method. Most of those were relaxed by a learned potential and then loosely by DFT, which in a few left the potential's cell as it was.", "In our tests the cohesive energies of 22 transition metals missed by 0.4 eV per atom on average, and a compound carries its elements' errors in proportion.", "The states at the Fermi level are averaged over about 0.1 eV.", "The formation energy is relative to hcp Mg, fcc Cu and rhombohedral Sb.", "Our list of phases has no other structure of this formula, so none was compared."], "caution": "Some of these results are doubtful; see the notes after them.", "structure": {"cell": {"a": 7.602, "c": 4.247}, "sites": [["Mg", "2a", 0, 0, 0], ["Cu", "8i", 0.0587, 0.6483, 0], ["Sb", "4f", 0.2865, 0.2865, 0]], "relaxed_in": "r²SCAN", "before_relaxation": {"source": "a guess, made by putting other elements into a known structure and scaling its cell", "space_group": "P4_2/mnm", "cell": {"a": 7.645, "c": 3.983}, "sites": [["Mg", "2a", 0, 0, 0], ["Cu", "8i", 0.1642, 0.5836, 0], ["Sb", "4f", 0.2807, 0.2807, 0]]}}, "values": {"formation_energy_eV_per_atom": -0.023, "energy_above_hull_meV_per_atom": 121, "cohesive_energy_eV_per_atom": 3.22, "band_gap_eV": 0.0, "states_at_fermi_level_per_eV_per_atom": 0.21, "unenhanced_sommerfeld_coefficient_mJ_per_K2_per_mol_of_atoms": 0.5, "density_g_per_cm3": 7.06, "volume_Å3_per_atom": 17.53, "magnetic_order": "none", "formation_energy_with_spin_orbit_eV_per_atom": -0.021, "band_gap_with_spin_orbit_eV": 0.0, "states_at_fermi_level_with_spin_orbit_per_eV_per_atom": 0.2, "dimensions_of_bonding": 3, "is_polar": false, "nearest_neighbours_Å": {"Cu–Cu": 2.43, "Cu–Sb": 2.65, "Mg–Cu": 2.71}, "neighbours": {"Mg": "4 Cu at 2.71 Å and 6 Sb (2 at 3.08 and 4 at 3.13 Å)", "Cu": "6 Cu (1 at 2.43, 4 at 2.73 and 1 at 3.15 Å), 4 Sb (2 at 2.65, 1 at 2.67 and 1 at 3.25 Å) and 1 Mg at 2.71 Å", "Sb": "8 Cu (4 at 2.65, 2 at 2.67 and 2 at 3.25 Å) and 3 Mg (1 at 3.08 and 2 at 3.13 Å)"}, "lowest_mixture_of_other_formulas": [{"formula": "MgCuSb", "space_group": "F-43m", "share_of_atoms": 0.429, "formation_energy_eV_per_atom": -0.337, "structure_is_from": "the Materials Project"}, {"formula": "Cu", "share_of_atoms": 0.429}, {"formula": "Sb", "share_of_atoms": 0.143}], "energy_above_that_mixture_meV_per_atom": 121}, "notes_on_the_results": {"notes": ["DFT reaches this structure both by itself and after a learned potential has taken the relaxation's first steps. No distortion of lower symmetry was looked for, except any that an order of spins or orbitals brings, so the crystal may be unstable against one.", "The crystal's relaxation moved far from the starting structure.", "No lower state came from starting with parallel spins.", "Its electrons could fill whole bands, but these overlap the next by at least 1.52 eV."]}, "run_times": {"relaxation_and_ground_state": ["The learned potential PET-MAD, first guess at the structure, which DFT may not use (14 atoms): 11 s on 4 vCPUs (AMD EPYC).", "r²SCAN single point, 6 runs (14 atoms): from 12 s (160 k-points, light settings) to 34 s (160 k-points, spin-polarised, light settings) on 4 vCPUs, summing to 2.6 min.", "r²SCAN relaxation (14 atoms, 160 k-points, 6 steps): 10 s on 16 vCPUs (AMD EPYC).", "r²SCAN relaxation (14 atoms, 72 k-points, 10 steps): 85 s on 4 vCPUs (Intel Xeon).", "r²SCAN single point with band energies (14 atoms, 225 k-points, bands at 109 k-points): 11 s on 16 vCPUs (AMD EPYC).", "r²SCAN single point with density of states (14 atoms, 108 k-points, 864-point k-mesh for the density of states): 10 s on 16 vCPUs (AMD EPYC).", "r²SCAN+SOC single point with density of states (14 atoms, 108 k-points, 864-point k-mesh for the density of states): 44 s on 16 vCPUs (AMD EPYC).", "Together these used 37 vCPU-minutes."]}}